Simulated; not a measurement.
{"formula": "BaAg2NiF6", "space_group": "P2_1/c", "property": "orbital make-up of the electronic states", "method": {"name": "r²SCAN+U (U = 2.4 eV on Ni), with Löwdin's projections of the states", "program": "our DFT code", "known_error": "In our tests on eleven compounds of Cr to Ni, VASP's U, which acts on other orbitals than our DFT code's, gave the d states 1 to 9 points more of the valence edge, in one made the lowest empty state another band's, and moved the d states' centre up by up to 0.4 eV and the anion's p down by up to 0.6 in the five where those were compared, while another choice of orbitals often changes a share by 10 to 60% of itself."}, "notes": ["Our DFT code projects the states on free atoms' orbitals, made orthogonal by Löwdin's method, and our own script averages over energy, so counts and shares are approximate.", "A shell's centre is the mean energy of the middle 80% of its filled states, over all its element's atoms, and its marks are the means around their 10% and 90% points. Its count includes its share of the bonds, so a formally empty shell has one too.", "What a shell has below the lowest energy that is counted, as in the 2s bands of N, O and F, is left out, so its count can be short.", "Energies are from the valence-band top, and states are counted down to −12 eV, or −17 for Ba 5p. A shell may have gaps between its marks, so its centre is a mean and needn't be a level. Weight in a distant band can pull a mark far out, and the centre too.", "The U lowers the filled states of the shell that it acts on and raises the empty ones, so these figures depend on its size.", "The shares of the highest filled and the lowest empty state are means over any states that are degenerate with them. Those within 0.3 eV can differ, since a flatter band nearby can outweigh that state.", "The empty d shell of Ba is projected on for the shares, and not for the counts.", "The d shell of Ba is wide enough to take in part of the neighbours' states, so its weight in the filled states can be too high.", "These states are calculated without spin–orbit coupling, which would split Ba 5p.", "The remaining notes are on the crystal's structure and ground state.", "In our tests on five chlorides and bromides, the gap in r²SCAN with a U was up to 1.5 eV too narrow. We have tested no fluoride, whose gap may be several eV too narrow.", "r²SCAN+U can choose the wrong magnetic order, or give one to a crystal that really has none."], "caution": "Some of these results are doubtful; see the notes after them.", "structure": {"cell": {"a": 5.847, "b": 6.128, "c": 10.158, "beta": 123.03}, "sites": [["Ag", "4e", 0.2766, 0.0671, 0.7528], ["Ba", "2a", 0, 0, 0], ["Ni", "2d", 0.5, 0, 0.5], ["F", "4e", 0.1511, 0.0819, 0.2907], ["F", "4e", 0.2903, 0.6601, 0.0697], ["F", "4e", 0.4413, 0.2234, 0.0861]], "relaxed_in": "r²SCAN+U (U = 2.4 eV on Ni)", "starting_structure": "a calculated one from the Alexandria database"}, "values": {"filled_shells": {"Ag 4d": {"electrons_per_atom": 9.9, "centre_eV": -1.0, "lower_mark_eV": -2.9, "upper_mark_eV": -0.3}, "Ba 5p": {"electrons_per_atom": 5.9, "centre_eV": -10.71, "lower_mark_eV": -10.7, "upper_mark_eV": -9.1}, "Ni 3d": {"electrons_per_atom": 8.1, "centre_eV": -2.2, "lower_mark_eV": -5.1, "upper_mark_eV": -0.8}, "F 2p": {"electrons_per_atom": 5.8, "centre_eV": -3.51, "lower_mark_eV": -4.8, "upper_mark_eV": -1.5}}, "shares_within_0.3_eV_of_the_valence_band_top_percent": {"Ag 4d": 70, "F 2p": 25, "Ni 3d": 3, "the rest": 1}, "shares_within_0.3_eV_of_the_conduction_band_bottom_percent": {"F 2p": 4, "Ag 4d": 1, "the rest": 94}, "shares_of_the_highest_filled_state_percent": {"Ag 4d": 68, "F 2p": 29, "Ni 3d": 2, "the rest": 1}, "shares_of_the_lowest_empty_state_percent": {"F 2p": 2, "Ag 4d": 1, "the rest": 96}, "other_spins_edge_below_the_valence_band_top_eV": 0.03, "other_spins_edge_above_the_conduction_band_bottom_eV": 0.02, "top_and_bottom_have_opposite_spins": false}, "ground_state": {"method": "r²SCAN+U", "program": "our DFT code", "energy_above_hull_meV_per_atom": 77, "magnetic_order": "ferromagnetic", "kind_of_order_is_decided_in_this_method": false}, "notes_on_the_results": {"notes": ["The highest energy at which Ba 5p holds most of the states is −10.60 eV, and the next band begins 5.00 eV above that.", "The rest of the states lies in shells that aren't named, such as most elements' outer s, or in no orbital, as between the atoms. At the conduction-band bottom it is so large that the named shells are a poor description. Most metals' empty p shells aren't projected on, so their neighbours' counts and shares take in part of that weight.", "The remaining notes are on the crystal's structure and ground state.", "The magnetic order is undecided, since the lowest states are too close to rank with confidence."]}, "run_times": {"this_property": ["Our DFT code, r²SCAN+U single point with density of states, 2 runs (20 atoms, 60 k-points, 630-point k-mesh for the density of states, spin-polarised): 79 to 99 s each on 16 vCPUs (AMD EPYC).", "Of these, the runs added for the analysis of the shells (methods run: r²SCAN+U) used 26 vCPU-minutes.", "Of these, the runs added for the analysis of the band edges (methods run: r²SCAN+U) used 21 vCPU-minutes.", "A calculation may also rest on runs that weren't added for it."]}}